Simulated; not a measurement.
{"material": "amorphous SiO₂/largely crystalline HfO₂ with an oxide layer of 75% Sc and 25% Al", "family": "dipole layers between amorphous silica and largely crystalline hafnia", "design": {"dopant": "Sc", "codopant": "Al", "share": 25}, "added_cations_1e14_per_cm2": {"Al": 1.81, "Sc": 5.44}, "method": "Learned potentials made this structure. NEP89 quenched the two films, and PET-MAD relaxed them, and then, with every mass set to 25 u, melted the middle of the stack at 5000 K, held it at 3200 K for 4.5 ps, cooled it to 1400 K in 9 ps and then to 100 K, and relaxed it. r²SCAN at 500 eV (PAW, Γ point, dipole correction) then relaxed it for up to 12 steps, towards 0.12 eV/Å. Atoms tagged 0 stayed where the potentials put them, and those tagged 2 moved as one body. The undoped stacks' and crystalline oxides' values were calculated beforehand in the DFT code, with the same PAW files. A threshold shift is the vacuum step of a blank, which is the same stack with a layer of HfO₂, less this stack's.", "check_against_measurements": "This method missed its check: for six elements, differences between mean shifts were 0.32 V off, where 0.25 was allowed and predicting no change gives 0.44. That supports a large change's direction, and not its size. The other quantities are unchecked. Measured with Al alone, in other stacks: +40 mV for each 10¹⁴/cm² (Suarez-Segovia et al., IEEE Electron Device Letters), and +0.12 V for 0.56 nm of its oxide (Zheng et al., IEEE Transactions on Electron Devices, 2022). Measured with Sc alone, in other stacks: −0.05 V for a whole film of its oxide, with fixed charge taken out (Adachi et al., ECS Transactions 11(4), 157, 2007).", "limits": "There is no silicon channel, gate metal or fixed charge, and the layer was put at the interface by hand. The potentials have no explicit long-range electrostatics. PET-MAD's energies favour large dipoles more than r²SCAN's do, so it probably exaggerates differences between layers. The slab's free faces can set its gap. The melt's height is fixed by an assumed volume for each oxide, which the added thickness mostly repeats.", "note": "This is one small glass. Its step scatters from glass to glass by 0.6 to 1.2 V, depending on the layer, so only the mean of many is a prediction. A state's shares are as the DFT code divides it among the atoms, and another division would give other shares.", "zero_of_the_shifts": "The blank only adds HfO₂ to HfO₂, which should shift nothing, yet its vacuum step lies 0.26 ± 0.05 V from that of the stack with no layer, for an unknown cause. So the zero of these shifts is unsure by about that much, and those from the blank were mostly more negative than the measured ones. This layer's mean shift is negative from the blank and positive from the stack with no layer, so the calculation doesn't show which way it moves a threshold.", "threshold_shift_of_all_cells_V": {"mean": -0.063, "standard_error": 0.067, "cells": 127, "mean_from_the_stack_with_no_layer": 0.198}, "r2SCAN": {"vacuum_step_hafnia_less_silica_eV": -0.951, "slab_gap_eV": 4.275, "highest_filled_state_shares": {"O": 0.95, "Si": 0.0, "Hf": 0.05, "Sc": 0.0, "Al": 0.0}, "lowest_empty_state_shares": {"O": 0.29, "Si": 0.01, "Hf": 0.2, "Sc": 0.5, "Al": 0.0}, "threshold_shift_V": 0.035, "largest_force_left_eV_per_angstrom": 0.078, "dopants": {"Al": {"effective_coordination_number": 3.98, "oxygen_bond_angstrom": 1.754, "share_of_its_oxygens_on_Si": 0.29, "share_of_its_oxygens_on_Hf": 0.57}, "Sc": {"effective_coordination_number": 4.89, "oxygen_bond_angstrom": 2.081, "share_of_its_oxygens_on_Si": 0.41, "share_of_its_oxygens_on_Hf": 0.63}}, "Si_O_Si_bridges": 40, "oxygens_on_one_Si": 16, "O_O_bonds": 0}, "structure_from_the_learned_potentials": {"cell_angstrom": [10.5, 10.5, 29.0], "elements": "O O O O O O O O O O Si O O Si O Si O Si Si Si O O Si O Si Si O O O O O O O O O Si Si Si Si O O O O Si Si Si Si O O O O O O Si O Si Si Si O Si Si O O O Si O O O O O O O O O Hf O O Hf O O O O Hf Hf O Hf Hf O O O O O O O Hf Hf Hf O O O Hf O O O O Hf O O O O O Hf Hf O O O O Hf O O O Hf Hf O O Hf Hf O O O Hf O Hf O O Hf Hf O Hf O Hf O O O O Sc O O O Sc Sc O Al Al Sc Sc O O O O O O O Sc", "tags": "11111101011001100110110011000111111010000000110010101101010001010100000021221212222211112112111112211221111222121222221121212211222221111121221111111111111111111111", "positions_angstrom": [[1.575, 5.114, 10.959], [3.875, 4.842, 12.329], [9.624, 9.935, 10.889], [1.524, 0.477, 9.856], [9.61, 5.458, 11.423], [9.891, 3.265, 13.343], [4.453, 9.65, 6.889], [8.092, 9.333, 15.247], [8.537, 1.467, 6.44], [8.423, 7.447, 10.401], [3.097, 4.561, 10.936], [7.376, 3.233, 5.127], [0.946, 4.693, 7.129], [4.033, 9.096, 14.356], [5.77, 0.083, 10.71], [6.876, 3.673, 9.051], [5.668, 2.308, 6.652], [5.648, 0.148, 12.343], [1.723, 2.033, 10.374], [7.638, 4.477, 6.168], [7.491, 4.786, 10.076], [6.97, 2.133, 9.562], [7.037, 1.801, 5.912], [3.736, 7.984, 8.948], [0.555, 2.17, 13.271], [0.03, 10.323, 9.597], [4.227, 7.091, 6.541], [0.634, 2.072, 6.721], [2.06, 8.692, 7.022], [8.986, 8.348, 12.882], [3.044, 2.892, 10.927], [3.678, 5.436, 9.726], [6.671, 7.523, 13.688], [0.74, 1.918, 11.669], [5.959, 4.484, 13.874], [10.15, 5.696, 7.153], [9.43, 8.383, 11.326], [1.544, 3.213, 7.458], [5.978, 0.838, 9.3], [6.539, 0.26, 5.536], [0.088, 8.867, 8.855], [5.784, 6.479, 8.518], [7.687, 3.846, 7.666], [4.573, 2.698, 7.778], [6.899, 4.097, 15.165], [4.618, 6.773, 9.636], [0.469, 8.68, 7.273], [9.09, 5.178, 6.028], [5.162, 7.049, 11.113], [5.279, 3.87, 8.693], [7.072, 10.151, 12.98], [10.352, 9.984, 6.497], [4.576, 9.539, 12.88], [7.64, 8.811, 13.741], [9.738, 0.863, 8.627], [0.602, 6.158, 11.637], [5.798, 6.813, 6.91], [8.71, 5.868, 10.065], [4.536, 1.378, 8.734], [9.944, 0.983, 7.027], [3.575, 8.362, 7.359], [5.536, 8.013, 18.499], [6.461, 5.6, 6.082], [3.48, 7.539, 14.103], [6.073, 9.755, 6.752], [5.198, 1.612, 12.827], [9.519, 5.755, 8.646], [6.605, 8.215, 6.6], [3.15, 3.108, 7.118], [6.627, 10.364, 8.168], [1.504, 2.949, 9.046], [10.481, 7.232, 6.756], [4.629, 1.288, 22.055], [10.06, 6.603, 15.825], [1.127, 8.009, 23.445], [1.124, 9.263, 21.862], [9.956, 10.367, 16.776], [6.376, 5.424, 22.344], [5.226, 9.092, 15.476], [1.129, 6.538, 22.057], [6.375, 4.05, 23.815], [8.123, 9.265, 21.862], [9.876, 5.426, 22.345], [4.629, 2.757, 23.446], [4.582, 2.906, 18.002], [8.057, 0.886, 19.486], [1.333, 0.151, 15.913], [9.94, 5.116, 20.329], [8.126, 6.54, 22.055], [1.824, 10.326, 17.891], [2.935, 0.06, 20.185], [1.13, 4.012, 21.865], [7.007, 2.525, 19.6], [6.43, 10.381, 20.2], [9.619, 8.337, 16.736], [1.161, 9.46, 19.57], [4.58, 9.301, 19.734], [2.878, 1.61, 23.872], [2.876, 4.051, 23.823], [4.256, 5.428, 18.194], [8.191, 4.112, 19.78], [9.872, 1.611, 23.872], [2.878, 6.861, 23.873], [2.633, 6.713, 16.677], [0.899, 4.651, 15.342], [2.231, 6.472, 18.546], [9.556, 2.732, 16.692], [6.376, 9.301, 23.82], [8.127, 1.293, 22.046], [4.627, 6.54, 22.053], [6.135, 4.837, 16.462], [9.874, 0.175, 22.346], [4.373, 4.019, 19.718], [6.375, 6.859, 23.872], [9.876, 6.861, 23.871], [4.633, 9.264, 21.86], [4.624, 4.012, 21.864], [2.876, 0.175, 22.345], [7.745, 7.871, 17.404], [9.654, 2.608, 19.59], [1.126, 1.288, 22.062], [0.86, 3.669, 19.832], [4.628, 8.009, 23.444], [0.448, 7.908, 18.387], [2.877, 9.302, 23.814], [8.127, 2.759, 23.441], [8.692, 1.277, 15.868], [6.299, 5.177, 20.026], [8.127, 4.017, 21.859], [6.381, 1.608, 23.869], [8.126, 8.01, 23.446], [9.875, 4.053, 23.816], [6.379, 0.172, 22.344], [2.846, 8.074, 19.607], [9.907, 10.445, 20.099], [1.585, 6.88, 15.074], [6.29, 9.359, 17.076], [3.696, 3.923, 15.392], [1.127, 2.761, 23.449], [7.567, 0.462, 17.537], [2.878, 5.423, 22.349], [9.872, 9.302, 23.817], [0.839, 8.67, 15.443], [7.109, 2.488, 15.316], [8.286, 5.198, 18.111], [5.15, 6.502, 12.99], [8.338, 4.823, 15.176], [4.734, 10.42, 18.057], [2.941, 10.154, 14.864], [9.76, 5.052, 13.882], [3.222, 1.33, 18.27], [0.422, 7.684, 11.176], [2.046, 3.324, 15.438], [4.543, 4.247, 16.87], [4.329, 3.208, 13.459], [9.825, 4.715, 16.842], [2.684, 2.724, 19.69], [2.056, 2.627, 13.793], [0.857, 6.201, 13.223], [2.086, 1.999, 16.58], [0.045, 1.052, 14.408], [2.774, 5.238, 20.221], [0.983, 4.82, 18.182], [6.532, 6.237, 18.111]]}, "structure_after_r2SCAN": {"cell_angstrom": [10.5, 10.5, 29.0], "elements": "O O O O O O O O O O Si O O Si O Si O Si Si Si O O Si O Si Si O O O O O O O O O Si Si Si Si O O O O Si Si Si Si O O O O O O Si O Si Si Si O Si Si O O O Si O O O O O O O O O Hf O O Hf O O O O Hf Hf O Hf Hf O O O O O O O Hf Hf Hf O O O Hf O O O O Hf O O O O O Hf Hf O O O O Hf O O O Hf Hf O O Hf Hf O O O Hf O Hf O O Hf Hf O Hf O Hf O O O O Sc O O O Sc Sc O Al Al Sc Sc O O O O O O O Sc", "tags": "11111101011001100110110011000111111010000000110010101101010001010100000021221212222211112112111112211221111222121222221121212211222221111121221111111111111111111111", "positions_angstrom": [[1.47, 5.171, 10.783], [3.667, 4.915, 12.306], [9.569, 9.952, 10.864], [1.519, 0.463, 9.866], [9.534, 5.497, 11.393], [9.712, 3.263, 13.232], [4.453, 9.65, 6.889], [7.938, 9.303, 15.175], [8.537, 1.467, 6.44], [8.36, 7.476, 10.33], [2.983, 4.602, 10.878], [7.376, 3.233, 5.127], [0.946, 4.693, 7.129], [3.874, 9.108, 14.241], [5.735, 0.056, 10.675], [6.876, 3.673, 9.051], [5.668, 2.308, 6.652], [5.519, 0.141, 12.291], [1.669, 2.029, 10.37], [7.638, 4.477, 6.168], [7.458, 4.8, 10.064], [6.97, 2.132, 9.562], [7.037, 1.801, 5.912], [3.736, 7.984, 8.948], [0.363, 2.162, 13.176], [0.019, 10.32, 9.6], [4.227, 7.091, 6.541], [0.634, 2.072, 6.721], [2.06, 8.692, 7.022], [8.846, 8.353, 12.825], [2.956, 2.923, 10.965], [3.649, 5.421, 9.674], [6.546, 7.49, 13.656], [0.586, 1.937, 11.572], [5.784, 4.461, 13.741], [10.15, 5.696, 7.153], [9.341, 8.404, 11.291], [1.544, 3.213, 7.458], [5.978, 0.838, 9.3], [6.539, 0.26, 5.536], [0.088, 8.867, 8.855], [5.784, 6.479, 8.518], [7.687, 3.846, 7.666], [4.573, 2.698, 7.778], [6.74, 4.061, 15.017], [4.601, 6.757, 9.62], [0.469, 8.68, 7.273], [9.09, 5.178, 6.028], [5.136, 7.008, 11.096], [5.279, 3.87, 8.693], [6.922, 10.148, 12.965], [10.352, 9.984, 6.497], [4.421, 9.534, 12.764], [7.489, 8.79, 13.677], [9.738, 0.863, 8.627], [0.534, 6.178, 11.566], [5.798, 6.813, 6.91], [8.656, 5.896, 10.027], [4.536, 1.378, 8.734], [9.944, 0.983, 7.027], [3.575, 8.362, 7.359], [5.366, 7.931, 18.344], [6.461, 5.6, 6.082], [3.335, 7.549, 14.015], [6.073, 9.755, 6.752], [5.049, 1.604, 12.748], [9.519, 5.755, 8.646], [6.605, 8.215, 6.6], [3.15, 3.108, 7.118], [6.627, 10.364, 8.168], [1.504, 2.949, 9.046], [10.481, 7.232, 6.756], [4.462, 1.172, 21.899], [9.908, 6.571, 15.662], [0.959, 7.893, 23.288], [0.957, 9.147, 21.705], [9.791, 10.328, 16.652], [6.208, 5.308, 22.188], [5.072, 9.119, 15.346], [0.962, 6.421, 21.9], [6.208, 3.934, 23.658], [7.955, 9.149, 21.705], [9.709, 5.31, 22.188], [4.461, 2.641, 23.29], [4.444, 2.826, 17.861], [7.893, 0.798, 19.362], [1.153, 0.13, 15.787], [9.776, 5.011, 20.167], [7.958, 6.424, 21.898], [1.667, 10.257, 17.745], [2.778, -0.031, 20.032], [0.962, 3.896, 21.708], [6.834, 2.428, 19.481], [6.269, 10.272, 20.045], [9.47, 8.293, 16.613], [1.002, 9.372, 19.418], [4.417, 9.206, 19.581], [2.711, 1.494, 23.716], [2.708, 3.935, 23.666], [4.08, 5.339, 18.057], [8.017, 4.016, 19.628], [9.704, 1.495, 23.715], [2.711, 6.745, 23.716], [2.495, 6.646, 16.557], [0.733, 4.607, 15.227], [2.083, 6.376, 18.416], [9.396, 2.682, 16.523], [6.208, 9.185, 23.664], [7.959, 1.177, 21.89], [4.459, 6.424, 21.897], [5.97, 4.782, 16.317], [9.706, 0.059, 22.189], [4.214, 3.926, 19.57], [6.208, 6.743, 23.715], [9.709, 6.745, 23.714], [4.465, 9.148, 21.703], [4.456, 3.896, 21.707], [2.708, 0.059, 22.188], [7.598, 7.809, 17.284], [9.488, 2.514, 19.413], [0.958, 1.172, 21.905], [0.687, 3.569, 19.675], [4.46, 7.893, 23.288], [0.277, 7.832, 18.247], [2.709, 9.186, 23.657], [7.959, 2.643, 23.284], [8.507, 1.227, 15.734], [6.138, 5.087, 19.874], [7.959, 3.901, 21.702], [6.214, 1.492, 23.713], [7.958, 7.894, 23.289], [9.707, 3.937, 23.66], [6.211, 0.056, 22.188], [2.677, 7.991, 19.45], [9.744, 10.347, 19.95], [1.457, 6.868, 14.97], [6.136, 9.309, 16.955], [3.534, 3.864, 15.271], [0.959, 2.645, 23.292], [7.401, 0.413, 17.408], [2.71, 5.307, 22.193], [9.704, 9.186, 23.66], [0.696, 8.642, 15.341], [6.937, 2.455, 15.175], [8.121, 5.114, 17.963], [5.021, 6.468, 12.968], [8.17, 4.8, 15.035], [4.584, 10.348, 17.924], [2.768, 10.158, 14.728], [9.637, 5.059, 13.787], [3.066, 1.247, 18.131], [0.342, 7.72, 11.178], [1.876, 3.29, 15.344], [4.396, 4.169, 16.739], [4.127, 3.194, 13.332], [9.664, 4.666, 16.709], [2.523, 2.64, 19.539], [1.865, 2.596, 13.705], [0.822, 6.124, 13.134], [1.906, 1.963, 16.474], [-0.148, 1.013, 14.271], [2.606, 5.144, 20.077], [0.821, 4.742, 18.034], [6.394, 6.177, 17.958]]}, "run_times": ["melt and quench of 2 cells with the learned potential PET-MAD, 64 runs (164 atoms): 2,057 to 5,938 s each on 4 vCPUs (AMD EPYC, Intel Xeon).", "r²SCAN relaxation, 128 runs (164 atoms): 103 to 852 s each on 16 vCPUs (AMD EPYC, Intel Xeon).", "HSE06 single point, 4 runs (164 atoms): 403 to 654 s each on 16 vCPUs (AMD EPYC)."]}